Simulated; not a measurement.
{"step": "Si2Cl6* → 2 SiCl3*", "covered_by": "CH3CH(CH3)O*, 5 in the cell, or 3.7 a nm²", "face": "C54-TiSi₂(111)", "about": "Part of a network of reactions for the thermal atomic layer deposition of TiSi2 on itself. The slab was cut from the crystal at rev-vdW-DF2's lattice (a = 4.805, b = 8.267, c = 8.541 Å), and is 6.9 Å thick, with its lowest 42% of atoms held and Si outermost. In rev-vdW-DF2 it had the lowest surface energy of 26 endings of 9 low-index faces that aren't polar, each in its smallest cell, at chemical potentials midway between those of the film's equilibria with its two neighbouring solids. In rev-vdW-DF2's tests of this slab with Cl, CO and an adatom, a finer k-mesh than the energies' moved an energy of adsorption by up to 0.01 eV (1.1%), a wider cell (where the site was the same) by 0.006 eV (0.5%), and more held layers by 0.04 eV (3.5%), where the percentages are of those energies' mean size. The film is taken to be this form of the crystal, though it may grow in another, or be amorphous.", "method": "Plane-wave PAW DFT in our DFT code. rev-vdW-DF2 made the structures and vibrations, from starts that learned potentials proposed, and r²SCAN+rVV10, optB88-vdW and RPBE are single points on those structures. optB88-vdW is close kin to rev-vdW-DF2, so their agreement shows little. RPBE has no dispersion, so it binds large fragments too weakly, to the slab and to each other. A star marks what is adsorbed. Energies are electronic, with no zero-point energy unless they say so. PET-MAD ran with D3 dispersion. The slab is Ti24Si48, with its lowest 30 atoms held, in a cell of 1.36 nm² by 27.5 Å, with a dipole correction. Its k-mesh is 2×2 shifted for structures and 3×3 for energies, which are extrapolated from a Gaussian smearing of 0.2 eV. Each energy had a search for lower electronic states. rev-vdW-DF2's also tested for a magnet, and the other methods have spin only where it found one. In a bond or a structure the slab's atoms are marked (s) and the layer's (l), and z is from the slab's highest atom under the layer alone. Atoms count as bonded within 1.22 times the sum of their covalent radii plus 0.1 Å, and hollows of different stacking aren't told apart. Wavenumbers are with the slab held still, so by the reduced mass the stretch of a bond to one of its atoms is too low, by up to about half where that atom is much the lighter. The layer is held still too, so the stretch of a heavy atom's bond to one of its light atoms can be several times too low. The layer's copies are spectators, and whatever the equation names is added to them. Every structure has that same count, which stay whole on the slab but are arranged anew, and its energy is taken against the layer alone, as its own search arranged it, which needn't be the lowest way. What is added can squeeze the spectators into the rest of a small cell, which can cost more than on a wide face at this coverage. Only a metal atom that is added, bare or in a complex, may bond to spectators, and not if one of its ligands is their like. Any other bond to one counts as another species, and so as another step. Whether such a layer would form, or last at a process's temperature, isn't tested here. Each reactant and product is at its lowest found, in a cell of its own with the whole layer. But Si2Cl6* was sought by landing the free molecule, so a lower form may lie behind a barrier. A path may pass through such a form, and the values still count from the given one.", "the_layer_alone_in_rev-vdW-DF2": {"copies_by_their_bonds": {"O to 1 Si and 1 Ti": 3, "O to 1 Si": 2}, "it_rebuilds_the_face": "It moves atoms of the slab by up to about 1.1 Å."}, "search": "The learned potential PET-MAD began 18 scans and 40 guesses with the bonds half made, tried tops in 64 further arrangements of the spectators, and refined the lowest. DFT tried 1 of its lowest paths, and a lower one may exist. Moves between sites, of the spectators too, are taken to be faster than the step.", "known_errors": ["Against 15 barriers of small molecules on Ru, Rh, Ir and NiAl, derived from measurements (three are those of functionals that match molecular beams, one of them RPBE), the mean absolute error was 0.41 eV (46% of the mean size) in rev-vdW-DF2, 0.50 (55%) in r²SCAN+rVV10, 0.35 (39%) in optB88-vdW and 0.16 (18%) in RPBE. On average rev-vdW-DF2 put the 7 from the gas 0.56 eV (77%) too low, the 5 splittings on the surface 0.29 eV (31%) too low and the 3 recombinations 0.28 eV (22%) too high. In rev-vdW-DF2, 29 differences between them of over 0.2 eV (0.87 on average) were 58% off, and 86% had the right sign. So rev-vdW-DF2 missed our pass mark (0.2 eV and 25%, with differences under 50% off and 85% right in sign). RPBE met it. Trends between faces are barely tested. No measured case had a halogen, a precursor or a large ligand, or was on Mo or a silicide.", "That check is of clean faces. Among spectators only two values were checked, water's binding among O on Ru and CO's barrier to burning among O on Rh (with 0.44 of a layer, against the measured 0.5), and the mean absolute error was 0.18 eV (20% of the mean size) in rev-vdW-DF2, 0.33 (37%) in r²SCAN+rVV10, 0.18 (21%) in optB88-vdW and 0.27 (30%) in RPBE. These are too few for a pass.", "A lower arrangement may exist. A fragment that is no step's reactant has seldom had such a start.", "Of 161 random states and tops on covered faces, a search twice as long from another seed found one lower by over 0.1 eV for 29 (18%), by 1.12 eV at most, and only a higher one for 25. It found one for 1 of the 2 that had none.", "In 14 random cases with no spin in the narrower cells, VASP's r²SCAN+rVV10 gave the saddles' heights over their two ends within 0.008 eV of this program's on average (1.0% of their mean size), and 0.04 eV at worst."], "outcome": "On the lowest proposed path DFT couldn't converge this step's saddle, so the barrier is only an estimate, which may be too high or too low. The top is no stationary point: DFT relaxed it with its reacting coordinates held where PET-MAD's path was highest, and with springs on any other bond within the adsorbate that was about to part. ", "in_rev-vdW-DF2": {"apart": {"Si2Cl6*": "it lies clear of the slab"}, "at_the_top": {"bonds_to_the_slab_Å": {"Si5–Si(s)": [2.33], "Cl8–Ti(s)": [2.85]}, "own_bonds_Å": {"Cl1–Si2": 2.16, "Si2–Cl3": 2.11, "Si2–Cl4": 2.14, "Si5–Cl6": 2.06, "Si5–Cl7": 2.07, "Si5–Cl8": 2.14}, "bader_charge_e": -0.85, "bader_charges_e": {"Cl1": -0.73, "Si2": 1.74, "Cl3": -0.72, "Cl4": -0.72, "Si5": 1.77, "Cl6": -0.73, "Cl7": -0.72, "Cl8": -0.75}, "work_function_eV": {"the_layer_alone": 3.44, "with_it": 5.3}, "moment_of_the_cell_μB": 0.39, "wavenumbers_cm-1": "9 20 38 41 46 51 70 80 96 98 110 118 146 148 158 168 207 236 374 399 437 468 503 544", "to_the_nearest_spectators_Å": ["Cl8–H(l) 2.76", "Cl8–H(l) 2.76", "Cl7–H(l) 2.79"], "structure_Å": "Cl1 0.00 0.00 5.11; Si2 0.38 -2.10 4.81; Cl3 -0.72 -3.04 6.35; Cl4 2.42 -2.31 5.42; Si5 -0.45 -3.83 1.79; Cl6 1.02 -4.96 2.71; Cl7 -2.17 -3.74 2.93; Cl8 0.37 -1.88 1.45; Si(s) -0.84 -4.23 -0.46; Ti(s) 0.69 -2.16 -1.38; H(l) 3.08 -2.28 1.22; H(l) 2.21 -0.36 2.81; H(l) -2.78 -1.27 1.78"}}, "notes": ["The clean face's top is no saddle.", "In RPBE the reactant lies above the free molecule at this structure, so barriers and rates from that state mean little there."], "notes_on_the_results": {"doubts": ["Si2Cl6*, with the layer, moves an atom of the slab by about 1.12 Å, so it doesn't simply lie on the face as that was cut.", "The top, with the layer, moves an atom of the slab by about 1.17 Å, so it doesn't simply lie on the face as that was cut."]}, "run_times": ["a search for a fragment's layers with the learned potential PET-MAD (204 atoms): 7,792 s on 16 vCPUs (AMD EPYC).", "anneals by molecular dynamics, and relaxations with a learned potential, and not DFT (127 atoms): 125 s on one shared H100.", "relaxations with a learned potential, and not DFT (127 atoms): 2 s on one shared H100.", "rev-vdW-DF2 relaxation of a slab in our DFT code, 5 runs (127 atoms): 166 to 374 s each on 16 vCPUs (AMD EPYC, Intel Xeon).", "rev-vdW-DF2 single point on a slab in our DFT code, with a search for lower electronic states, 4 runs (127 to 135 atoms): 37 to 609 s each on 16 vCPUs (AMD EPYC, Intel Xeon).", "a search for a fragment's poses with the learned potential PET-MAD (80 atoms): 564 s on 16 vCPUs (AMD EPYC).", "a search for a step's saddles with the learned potential PET-MAD, 2 runs (80 to 135 atoms): 3,281 to 3,348 s each on 16 vCPUs (AMD EPYC, Intel Xeon).", "a search for a fragment's poses among spectators with the learned potential PET-MAD (135 atoms): 1,229 s on 16 vCPUs (AMD EPYC).", "rev-vdW-DF2 search for a saddle and its ends in our DFT code, with the learned potential PET-MAD choosing the steps (135 atoms): 3,046 s on 16 vCPUs (AMD EPYC).", "r²SCAN+rVV10 single point on a slab in our DFT code, with a search for lower electronic states (127 atoms): 133 s on 16 vCPUs (AMD EPYC).", "optB88-vdW single point on a slab in our DFT code, with a search for lower electronic states (127 atoms): 70 s on 16 vCPUs (Intel Xeon).", "RPBE single point on a slab in our DFT code, with a search for lower electronic states (127 atoms): 93 s on 16 vCPUs (Intel Xeon).", "r²SCAN+rVV10 single point on a slab in our DFT code, with a search for lower electronic states (135 atoms): 457 s on 32 vCPUs (Intel Xeon).", "optB88-vdW single point on a slab in our DFT code, with a search for lower electronic states (135 atoms): 213 s on 32 vCPUs (AMD EPYC).", "RPBE single point on a slab in our DFT code, with a search for lower electronic states (135 atoms): 135 s on 32 vCPUs (AMD EPYC).", "rev-vdW-DF2 force constants of an adsorbate by finite differences in our DFT code, 2 runs (135 atoms): 310 to 491 s each on 16 vCPUs (AMD EPYC, Intel Xeon)."]}